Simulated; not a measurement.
{"formula": "C18H14N4", "space_group": "P-1", "property": "spin–orbit splittings at the band edges", "method": {"name": "r²SCAN with spin–orbit coupling", "program": "dft", "known_error": "In our tests on 11 semiconductors with no atom heavier than tellurium, r²SCAN's split-off energies were typically 5% under the measured ones (in Carrier and Wei, arXiv:cond-mat/0403409), while its gaps are usually too narrow, and its spin splittings have had only one test against measurement (Sakano et al., arXiv:1205.3005)."}, "notes": ["The bands, and so the gap, were made self-consistent with spin–orbit coupling, with no atom moved.", "The crystal has an inversion, which with time reversal keeps every level twofold, so no band's spins are split.", "Coordinates of k are in the reciprocal axes of the conventional cell.", "The remaining notes are on the crystal's structure and ground state.", "In a crystal of molecules, the gap in r²SCAN+rVV10 was typically 35 to 45% narrower than by G₀W₀ in our tests."], "structure": {"cell": {"a": 4.636, "b": 6.848, "c": 11.512, "alpha": 78.11, "beta": 86.59, "gamma": 72.92}, "sites": [["C", "2i", 0.0246, 0.0784, 0.1923], ["C", "2i", 0.0524, 0.2762, 0.6559], ["C", "2i", 0.1035, 0.841, 0.3844], ["C", "2i", 0.131, 0.0398, 0.8466], ["C", "2i", 0.1412, 0.0192, 0.3081], ["C", "2i", 0.1686, 0.2193, 0.7712], ["C", "2i", 0.2963, 0.1431, 0.3489], ["C", "2i", 0.3268, 0.3509, 0.8101], ["C", "2i", 0.4299, 0.5417, 0.0549], ["H", "2i", 0.0602, 0.2153, 0.134], ["H", "2i", 0.0853, 0.4141, 0.5978], ["H", "2i", 0.1986, 0.7963, 0.473], ["H", "2i", 0.2289, -0.0054, 0.9349], ["H", "2i", 0.1938, 0.6311, 0.0352], ["H", "2i", 0.3654, 0.4785, 0.7416], ["H", "2i", 0.4301, 0.4115, 0.129], ["N", "2i", 0.4141, 0.3197, 0.9168], ["N", "2i", 0.4188, 0.2466, 0.3818]], "relaxed_in": "r²SCAN+rVV10", "starting_structure": "a measured one from the Crystallography Open Database"}, "values": {"r²SCAN_gap_without_the_coupling_eV": 3.02, "r²SCAN_gap_with_the_coupling_eV": 3.02, "valence_top_at": "zone-boundary point k = (0.5, 0, 0)", "conduction_bottom_at": "near k = (0.46, 0.33, −0.17)", "valence_spin_splitting_meV": 0, "valence_spin_splitting_coefficient_α_eV_Å": 0, "conduction_spin_splitting_meV": 0, "conduction_spin_splitting_coefficient_α_eV_Å": 0}, "ground_state": {"method": "r²SCAN+rVV10", "program": "dft", "energy_above_hull_meV_per_atom": 253, "magnetic_order": "none"}, "notes_on_the_results": {"notes": ["Without the coupling, neither edge is a threefold level that lies clear of the other bands, so no split-off energy is given."]}, "run_times": {"this_property": ["r²SCAN single point, 2 runs (36 atoms): 5 s (30 k-points) and 10 s (140 k-points) on 16 vCPUs (AMD EPYC).", "r²SCAN single point with band energies, 3 runs (36 atoms, 30 k-points): from 7 s (bands at 52 k-points) to 14 s (bands at 132 k-points) on 16 vCPUs (AMD EPYC), summing to 31 s.", "r²SCAN+SOC single point with band energies (36 atoms, 30 k-points, with a search for the band edges over many further k-points): 17 s on 16 vCPUs (AMD EPYC).", "Together these used 17 vCPU-minutes."]}}